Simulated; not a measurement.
{"formula": "K4Tl3ScO8", "space_group": "R-3m", "property": "band gap", "method": {"name": "HSE06, without phonons or spin–orbit coupling, but for the values that name the coupling", "program": "dft", "known_error": "In our tests on 150 semiconductors to which it gave 1 to 4 eV, HSE06 missed the measured gap by 0.3 eV on average, and was up to about 1 eV too narrow in ionic ones."}, "notes": ["Whether the gap is direct is left open, since the calculated cell is nearly 4 copies of a smaller one, whose bands it folds together.", "The change that spin–orbit coupling makes to the gap is from HSE06 made self-consistent with it."], "structure": {"cell": {"a": 6.78, "c": 18.365}, "sites": [["K", "3a", 0, 0, 0], ["K", "9e", 0.5, 0, 0], ["Tl", "9d", 0.5, 0, 0.5], ["Sc", "3b", 0, 0, 0.5], ["O", "6c", 0, 0, 0.2314], ["O", "18h", 0.1574, 0.8426, 0.5636]], "relaxed_in": "r²SCAN", "starting_structure": "a calculated one from the Alexandria database"}, "values": {"band_gap_eV": 2.26, "gap_type": null, "least_direct_gap_eV": null, "band_gap_with_spin_orbit_eV": 2.25}, "ground_state": {"method": "r²SCAN", "program": "dft", "energy_above_hull_meV_per_atom": 29, "band_gap_eV": 1.44, "band_gap_with_spin_orbit_eV": 1.43, "magnetic_order": "none"}, "run_times": {"this_property": ["HSE06 single point (16 atoms, 4×4×4 k-mesh): 25 s on 16 vCPUs (Intel Xeon).", "HSE06 single point with band energies (16 atoms, 16 k-points, bands at 1 k-point): 15 s on 16 vCPUs (Intel Xeon).", "HSE06+SOC single point with band energies (16 atoms, 16 k-points, bands at 1 k-point): 1.9 min on 16 vCPUs (Intel Xeon).", "Together these used 41 vCPU-minutes."]}}